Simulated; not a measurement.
{"formula": "BaSn2O3", "space_group": "C2/c", "property": "surface energy and band edges", "of": {"face": "(0 1 0)", "termination": "Ba, with O at 1.25 Å beneath it as cut"}, "method": {"name": "r²SCAN on a slab, with HSE06 for the band edges that are marked so", "program": "dft", "known_error": "In our tests on ten faces, ionisation energies were on average 0.4 eV off in HSE06 and 0.8 in r²SCAN, and up to 1.1 and 1.7 too low (MgO), and seven faces' affinities 0.3 and 0.4 eV off on average, and up to 0.9 and 1.2; the surface energy is untested."}, "notes": ["The cut breaks 8.6 Ba–O (2.64 Å) bonds per nm², for the two new faces together.", "The slab is bare and stoichiometric. A learned potential (PET-OMat) chose its cut and starting positions, from which r²SCAN relaxed it, with its middle held. A reconstruction may have been missed.", "The values leave out spin–orbit coupling.", "The remaining notes are on the crystal's structure and ground state.", "The gap in r²SCAN is typically 20 to 30% too narrow, by our tests."], "values": {"surface_energy_J_per_m2": 0.65, "ionisation_energy_eV": 1.98, "electron_affinity_eV": 0.6, "ionisation_energy_hse06_eV": 2.13, "electron_affinity_hse06_eV": 0.41, "tensile_surface_stress_averaged_over_directions_N_per_m": 0.2, "outer_atoms_move_out_from_slab_middle_A": {"Ba": -0.25}}, "structure": {"cell": {"a": 5.69, "b": 10.822, "c": 8.15, "beta": 90.79}, "sites": [["Ba", "4e", 0, 0.0126, 0.25], ["Sn", "8f", 0.0063, 0.3238, 0.5065], ["O", "4e", 0, 0.6283, 0.25], ["O", "8f", 0.1341, 0.1419, 0.5191]], "relaxed_in": "r²SCAN", "starting_structure": "a calculated one from the Open Quantum Materials Database", "slab": {"atoms": 36, "thickness_A": 16.2, "surface_cell": {"a": 5.69, "b": 8.15, "gamma": 90.8}}}, "ground_state": {"method": "r²SCAN", "program": "dft", "energy_above_hull_meV_per_atom": 83, "magnetic_order": "none"}, "notes_on_the_results": {"notes": ["Another cut of this face gives 0.76 J/m².", "The remaining notes are on the crystal's structure and ground state.", "The crystal's relaxation began in space group P-1 with 12 atoms in the primitive cell, and ended within 0.03 Å of the higher symmetry of space group C2/c."]}, "run_times": {"this_property": ["The learned potential PET-OMat, first guess at the structure, which DFT may not use (12 atoms): 6 s on 4 vCPUs (AMD EPYC).", "The learned potential PET-OMat, screening and relaxations of candidate slabs, 3 runs (at most 128 atoms): from 64 s (1 face) to 5.0 min (12 faces) on 16 vCPUs (AMD EPYC), summing to 7.1 min.", "r²SCAN relaxation in a fixed cell, 8 runs (6 k-points, cell with vacuum): from 13 s (36 atoms, 4 steps) to 56 s (60 atoms, 5 steps) on 16 vCPUs, summing to 3.8 min.", "r²SCAN single point, 8 runs (cell with vacuum): from 7 s (24 atoms, 12 k-points) to 38 s (60 atoms, 8 k-points) on 16 vCPUs, summing to 2.4 min.", "r²SCAN single point, 7 runs: from 6 s (12 atoms, 60 k-points) to 16 s (36 atoms, 4 k-points, cell with vacuum) on 4 vCPUs (AMD EPYC), summing to 72 s.", "r²SCAN single point with band energies, 4 runs (cell with vacuum): from 26 s (36 atoms, 12 k-points, bands at 29 k-points) to 81 s (48 atoms, 12 k-points, bands at 20 k-points) on 16 vCPUs, summing to 4.2 min.", "r²SCAN single point with band energies, 2 runs (12 atoms, bands at 1 k-point): 6 s (32 k-points) and 10 s (75 k-points) on 4 vCPUs (AMD EPYC).", "HSE06 single point with band energies (12 atoms, 75 k-points, bands at 6 k-points): 23 s on 16 vCPUs (AMD EPYC).", "HSE06 single point, 4 runs (cell with vacuum): from 27 s (36 atoms, 4 k-points) to 75 s (24 atoms, 6 k-points) on 16 vCPUs, summing to 3.5 min.", "Together these used 5.8 vCPU-hours.", "These runs were for 4 cuts of its faces together."]}}